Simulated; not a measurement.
{"formula": "ZnGa2Se4", "space_group": "I-4", "property": "the gap in a hybrid made for molecules, with unscreened exchange at long range", "method": {"name": "a long-range corrected hybrid, starting from the crystal as relaxed in r²SCAN", "program": "dft", "settings": {"hybrid": "CAM-B3LYP"}, "run_in": "CAM-B3LYP", "as_run": ["The DFT code calculated the crystal as relaxed in r²SCAN, with no atom moved, in CAM-B3LYP, which has 19% exact exchange at short range and 65% at long range, with parameters fitted to molecules."], "in_general": "CAM-B3LYP (Yanai et al., 2004) and LC-ωPBE (Vydrov and Scuseria, 2006) lack a crystal's screening. Spin–orbit coupling and zero-point motion are left out. Allowing for those, in our tests CAM-B3LYP's gaps were 1 to 3 eV too wide in semiconductors and main-group oxides, and LC-ωPBE's 4 to 5, reaching 5 and 7 with partly filled d shells. CAM-B3LYP was within about 1 eV in alkali halides and alkaline-earth fluorides. The DFT code gives the levels and the moments. Our own scripts find the band edges, taking levels between the k-mesh's points from a like hybrid of shorter range."}, "notes": ["The DFT code calculated the crystal as relaxed in r²SCAN, with no atom moved, in CAM-B3LYP, which has 19% exact exchange at short range and 65% at long range, with parameters fitted to molecules."], "values": {"band_gap_by_CAM-B3LYP_in_eV": 4.98}, "structure": {"cell": {"a": 5.569, "c": 10.929}, "sites": [["Zn", "2a", 0, 0, 0], ["Ga", "2b", 0, 0, 0.5], ["Ga", "2c", 0, 0.5, 0.25], ["Se", "8g", 0.2362, 0.257, 0.6322]], "relaxed_in": "r²SCAN", "starting_structure": "a calculated one from the Materials Project"}, "notes_on_the_results": {"notes": ["Band gap (CAM-B3LYP): 4.98 eV, direct, at Γ. r²SCAN's own gap is 2.04 eV, and direct."]}, "run_times": {"this_calculation": ["CAM-B3LYP single point (7 atoms, 4×4×4 k-mesh): 21 s on 16 vCPUs (AMD EPYC).", "The DFT code, double-range-separated hybrid single point with band energies (7 atoms, 4×4×4 k-mesh, bands at 2 k-points): 23 s on 16 vCPUs (AMD EPYC).", "Together these used 12 vCPU-minutes."]}}